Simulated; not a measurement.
{"formula": "Mg5Rh6Al", "space_group": "Immm", "property": "relaxed structure and formation energy", "method": {"name": "r²SCAN", "program": "dft", "known_error": "On alloys and other crystals with few anions or none in our tests, it missed measured formation enthalpies by 0.05 eV per atom and volumes by 1.5% on average. Its competing phases and elements may have used any of our builds. Put on one zero, their energies agreed within 0.13 meV per atom in nine of ten, but about one magnetic run in fifty ended in another state."}, "notes": ["A learned potential took the relaxation's first steps, and DFT finished it. No distortion of lower symmetry was looked for, except any that an order of spins or orbitals brings, so the crystal may be unstable against one.", "The hull is built from a list of measured and predicted phases of these elements, in the same method. Most of those were relaxed by a learned potential and then loosely by DFT, which in a few left the potential's cell as it was.", "In our tests the cohesive energies of 22 transition metals missed by 0.4 eV per atom on average, and a compound carries its elements' errors in proportion.", "The states at the Fermi level are averaged over about 0.1 eV.", "A label such as Mg1 counts that element's sites, in the structure's order.", "The formation energy is relative to hcp Mg, fcc Rh and fcc Al.", "Our list of phases has no other structure of this formula, so none was compared."], "values": {"formation_energy_eV_per_atom": -0.611, "energy_above_hull_meV_per_atom": 0, "cohesive_energy_eV_per_atom": 4.34, "band_gap_eV": 0.0, "states_at_fermi_level_per_eV_per_atom": 0.41, "unenhanced_sommerfeld_coefficient_mJ_per_K2_per_mol_of_atoms": 0.96, "density_g_per_cm3": 7.34, "volume_Å3_per_atom": 14.44, "magnetic_order": "none", "dimensions_of_bonding": 3, "is_polar": false, "nearest_neighbours_Å": {"Rh–Al": 2.59, "Mg–Rh": 2.64}, "neighbours": {"Mg1": "8 Rh (4 at 2.64 and 4 at 2.70 Å), 4 Mg at 3.05 Å and 2 Al at 3.08 Å", "Mg2": "8 Rh (4 at 2.64, 2 at 2.66 and 2 at 2.68 Å) and 4 Mg (2 at 3.04 and 2 at 3.08 Å)", "Mg3": "8 Rh (4 at 2.68 and 4 at 2.69 Å) and 6 Mg (2 at 3.04, 2 at 3.05 and 2 at 3.08 Å)", "Rh1": "2 Al at 2.61 Å, 6 Mg (2 at 2.66, 2 at 2.69 and 2 at 2.70 Å) and 5 Rh (1 at 2.92 and 4 at 3.02 Å)", "Rh2": "1 Al at 2.59 Å, 7 Mg (3 at 2.64, 3 at 2.68 and 1 at 2.69 Å) and 3 Rh (1 at 3.00 and 2 at 3.02 Å)", "Al": "8 Rh (4 at 2.59 and 4 at 2.61 Å) and 6 Mg (2 at 3.08 and 4 at 3.10 Å)"}, "lowest_mixture_of_other_formulas": [{"formula": "Mg3Rh4Al", "space_group": "R-3m", "share_of_atoms": 0.667, "formation_energy_eV_per_atom": -0.682, "structure_is_by_analogy": true}, {"formula": "MgRh", "space_group": "Pm-3m", "share_of_atoms": 0.333, "formation_energy_eV_per_atom": -0.467, "structure_is_from": "the Materials Project"}], "energy_above_that_mixture_meV_per_atom": 0}, "structure": {"cell": {"a": 4.333, "b": 6.154, "c": 12.998}, "sites": [["Mg", "2a", 0, 0, 0], ["Mg", "4i", 0, 0, 0.3293], ["Mg", "4j", 0.5, 0, 0.1653], ["Rh", "4h", 0, 0.2372, 0.5], ["Rh", "8l", 0, 0.2566, 0.1623], ["Al", "2d", 0.5, 0, 0.5]], "relaxed_in": "r²SCAN", "before_relaxation": {"source": "a calculated one from the Alexandria database", "space_group": "Immm", "cell": {"a": 4.367, "b": 6.208, "c": 13.151}, "sites": [["Mg", "2a", 0, 0, 0], ["Mg", "4i", 0, 0, 0.3285], ["Mg", "4j", 0.5, 0, 0.1652], ["Rh", "4h", 0, 0.2361, 0.5], ["Rh", "8l", 0, 0.2571, 0.162], ["Al", "2d", 0.5, 0, 0.5]]}}, "notes_on_the_results": {"notes": ["The relaxed crystal is itself among the listed phases, one from Alexandria.", "No lower state came from starting with parallel spins."]}, "run_times": {"relaxation_and_ground_state": ["The learned potential PET-MAD, first guess at the structure, which DFT may not use (12 atoms): 9 s on 4 vCPUs (AMD EPYC).", "r²SCAN single point, 4 runs (12 atoms): from 10 s (48 k-points, spin-polarised) to 21 s (192 k-points, spin-polarised, light settings) on 4 vCPUs (AMD EPYC), summing to 59 s.", "r²SCAN single point (12 atoms, 540 k-points): 8 s on 16 vCPUs (AMD EPYC).", "r²SCAN relaxation, 2 runs (12 atoms, 6 steps): 11 s (240 k-points) and 14 s (540 k-points) on 16 vCPUs (AMD EPYC).", "r²SCAN single point with band energies (12 atoms, 243 k-points, bands at 220 k-points): 11 s on 16 vCPUs (AMD EPYC).", "Together these used 16 vCPU-minutes."]}}